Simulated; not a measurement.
{"formula": "YCuOTe", "space_group": "P4/nmm", "property": "refractive index and optical absorption", "method": {"name": "r²SCAN by independent particles, moved to HSE06's gap, without excitons, local fields, phonons or spin–orbit coupling", "program": "dft", "known_error": "In our tests on 54 crystals with direct gaps over 1.2 eV, it missed the refractive index measured below the gap by 3% on average, while Abbe numbers were about a quarter too high, and absorption near the edge was often only half the measured."}, "notes": ["If p, d or f levels of Te form a band edge, spin–orbit coupling mixes them, which can brighten a weak or forbidden transition, though not one that parity forbids, and can shrink the spread between polarisations.", "The onsets share the error of HSE06's gap. In our tests on 80 compounds of Cu or Ag, HSE06 missed the measured gap by 0.35 eV on average, and was usually too narrow.", "The remaining notes are on the crystal's structure and ground state.", "r²SCAN puts Cu's and Ag's filled d levels too high, so such a compound's gap is typically 0.6 to 1.1 eV too narrow, and can close.", "With spin–orbit coupling a gap in r²SCAN is usually too narrow, so it needn't be nearer the real one than the gap without."], "caution": "Some of these results are doubtful; see the notes after them.", "values": {"refractive_index_at_long_wavelengths": 2.8, "electronic_permittivity": 7.86, "refractive_index_at_589_nm": 3.08, "refractive_index_at_589_nm_by_polarisation": {"across c": 3.1, "along c": 3.03}, "birefringence_at_long_wavelengths": 0.033, "birefringence_at_589_nm": 0.072, "abbe_number": null, "onset_of_direct_absorption_at_1_per_μm_eV": 2.77, "onset_above_band_gap_eV": 0.63, "onset_of_direct_absorption_at_10_per_μm_eV": 3.04, "direct_absorption_at_589_nm_per_μm": 0, "efficiency_of_an_ideal_solar_cell_0.5_μm_thick_by_direct_absorption_percent": 5.7}, "structure": {"origin_choice": 2, "cell": {"a": 3.982, "c": 9.391}, "sites": [["Y", "2c", 0.25, 0.25, 0.3862], ["Cu", "2a", 0.75, 0.25, 0], ["O", "2b", 0.75, 0.25, 0.5], ["Te", "2c", 0.25, 0.25, 0.8141]], "relaxed_in": "r²SCAN", "starting_structure": "a calculated one from the Open Quantum Materials Database"}, "ground_state": {"method": "r²SCAN", "program": "dft", "energy_above_hull_meV_per_atom": 43, "magnetic_order": "none"}, "notes_on_the_results": {"notes": ["Every transition is moved up by 0.43 eV, which makes the least direct gap 2.67 eV, as in HSE06. The band gap in HSE06 is 2.13 eV, and without phonons nothing is absorbed between the two.", "The transition across r²SCAN's least direct gap, at Γ, is forbidden or nearly so: its Kane energy 2|p|²/m is under 0.01 eV. The first transition at that point whose mean Kane energy is 1 eV or more lies 0.05 eV higher.", "Some polarisation reaches 1 per μm at 2.75 eV, and at 3.14 eV all of them do, a spread of 0.39 eV. By axis, it is first reached at 2.75 eV across c and 3.14 eV along c.", "Up to 10 eV, the mean ε₂, smoothed, has peaks of 18 at 4.3 eV and 11 at 6.7 eV.", "The mean index rises by 0.2829 from 656 to 486 nm, for an Abbe number of 7.3, which doesn't count, since the crystal absorbs at or near those wavelengths.", "Sunlight (AM1.5G) offers 11.8 mA/cm² above the band gap of 2.13 eV, of which a film 500 nm thick on a mirror, with no reflection at its front, absorbs 3.4 by direct transitions. With only the radiative loss of a perfect absorber with that gap, a film's efficiency would be 5.7%. With so indirect a gap a real film also absorbs with a phonon's help, as silicon does, and could be far more efficient.", "Spin–orbit coupling, which is left out, narrows the least direct gap by 0.22 eV, and may move the onsets by as much."]}, "run_times": {"this_property": ["HSE06 single point with band energies (8 atoms, 64 k-points, bands at 3 k-points): 19 s on 16 vCPUs (AMD EPYC).", "r²SCAN single point with independent-particle optics, 2 runs (8 atoms, 100 k-points): 9 s (1 k-point for the optics, 24 empty bands) and 1.8 min (40 empty bands) on 4 vCPUs (AMD EPYC).", "Together these used 13 vCPU-minutes."]}}